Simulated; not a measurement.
{"formula": "SrLa2IrO6", "space_group": "P2_1/c", "property": "refractive index and optical absorption", "method": {"name": "r²SCAN by independent particles, moved to HSE06's gap, without excitons, local fields, phonons or spin–orbit coupling", "program": "dft", "known_error": "We have no test on magnets, and in our tests on 54 other crystals with direct gaps over 1.2 eV, it missed the refractive index measured below the gap by 3% on average."}, "notes": ["Spin–orbit coupling, which is left out, may change the gap and this spectrum.", "The onsets share the error of HSE06's gap. In our one test on a magnet of a 4d or 5d metal HSE06's gap was about 2 eV wider than the measured one, and in 44 magnetic insulators of 3d metals it missed by 0.7 eV on average.", "The remaining notes are on the crystal's structure and ground state.", "The ground state's band edges weren't searched for again with spin–orbit coupling, so its gap with that may be too wide. The ground state's two gaps alone don't show whether spin–orbit coupling has inverted the bands.", "With spin–orbit coupling a gap in r²SCAN is usually too narrow, unless the bands are inverted, so it needn't be nearer the real one than the gap without.", "The magnetic orders were compared without spin–orbit coupling, which is strong on Ir, and can change which is lowest.", "r²SCAN can choose the wrong magnetic order, or give one to a crystal that really has none."], "caution": "Some of these results are doubtful; see the notes after them.", "values": {"refractive_index_at_long_wavelengths": 2.22, "electronic_permittivity": 4.92, "refractive_index_at_589_nm": 1.93, "refractive_index_at_589_nm_by_polarisation": {"along b": 1.72, "nearly perpendicular to the ab plane": 1.91, "at 7° from a": 2.14}, "birefringence_at_long_wavelengths": 0.195, "birefringence_at_589_nm": 0.422, "abbe_number": null, "onset_of_direct_absorption_at_1_per_μm_eV": 1.65, "onset_above_band_gap_eV": 0.02, "onset_of_direct_absorption_at_10_per_μm_eV": 1.75, "direct_absorption_at_589_nm_per_μm": 4.8, "efficiency_of_an_ideal_solar_cell_0.5_μm_thick_by_direct_absorption_percent": 20.4}, "structure": {"cell": {"a": 5.729, "b": 6.089, "c": 10.167, "beta": 124.55}, "sites": [["La", "4e", 0.2287, 0.0588, 0.7445], ["Sr", "2a", 0, 0, 0], ["Ir", "2d", 0.5, 0, 0.5], ["O", "4e", 0.1578, 0.1685, 0.4494], ["O", "4e", 0.2657, 0.7223, 0.4259], ["O", "4e", 0.4007, 0.0655, 0.2737]], "relaxed_in": "r²SCAN", "starting_structure": "a guess, made by putting other elements into a known structure and scaling its cell"}, "ground_state": {"method": "r²SCAN", "program": "dft", "energy_above_hull_meV_per_atom": 75, "magnetic_order": "antiferromagnetic"}, "notes_on_the_results": {"notes": ["Every transition is moved up by 1.25 eV, which makes the least direct gap 1.63 eV, as in HSE06. That is also its band gap, to within 0.02 eV.", "The transition across r²SCAN's least direct gap is forbidden or nearly so: its Kane energy 2|p|²/m is under 0.01 eV. No transition at that point up to 3.0 eV higher has a mean Kane energy of 1 eV.", "The polarisations' onsets lie close together: their spread, from where one reaches 1 per μm to where all do, is 0.03 eV.", "Up to 9 eV, the mean ε₂, smoothed, has 6 peaks, of which the lowest in energy and the most prominent are 2.2 at 1.9 eV, 2.2 at 4.4 eV, 6.4 at 7.2 eV and 7.0 at 8.6 eV.", "Light of 589 nm lies above the direct gap, so the index there is the real part of a complex one, which we haven't tested and which can change fast with the wavelength. The mean index rises by 0.0802 from 656 to 486 nm, for an Abbe number of 11.5, which doesn't count, since the crystal absorbs at or near those wavelengths.", "Sunlight (AM1.5G) offers 24.8 mA/cm² above the band gap of 1.62 eV, of which a film 500 nm thick on a mirror, with no reflection at its front, absorbs 16.9. With only the radiative loss of a perfect absorber with that gap, a film's efficiency would be 20.4%. That is as uncertain as the absorption near the edge.", "The shift exceeds the gap that it corrects, so the strength of the absorption near the edge is uncertain. Where that absorption is strong, the index is uncertain too, even at long wavelengths. In a magnet one shift for all transitions is crude, and those within an ion's own shell, which colour many such crystals, are missing. If p, d or f levels of Ir form a band edge, spin–orbit coupling mixes them, which can brighten a weak or forbidden transition, though not one that parity forbids. r²SCAN misplaces the f levels of La, so the transitions from or to them are unreliable.", "HSE06 can hold up moments and open a false gap in a compound of a 4d or 5d metal that is really a metal, as many ruthenates and molybdates are.", "The remaining notes are on the crystal's structure and ground state.", "Without a U, the gap in r²SCAN of a compound with moments on an open d shell can be several times too narrow.", "Spin–orbit coupling takes the ground state's largest spin moment from 0.49 to 0.26 μB."]}, "run_times": {"this_property": ["HSE06 single point with band energies (40 atoms, 12 k-points, bands at 2 k-points, spin-polarised): 9.5 min on 32 vCPUs (Intel Xeon).", "r²SCAN single point with independent-particle optics, 2 runs (40 atoms, 72 k-points, spin-polarised): 2.7 min (1 k-point for the optics, 182 empty bands) and 2.5 h (259 empty bands) on 16 vCPUs.", "Together these used 46 vCPU-hours."]}}